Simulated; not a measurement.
{"formula": "PuRu2SiC", "space_group": "Cmcm", "property": "electric field gradients and quadrupole couplings", "method": {"name": "r²SCAN", "program": "dft", "known_error": "In our tests on 74 crystals, none a known magnet or with a U, 83 quadrupole couplings lay typically 10% from the measured ones, but small ones can be far off, and in four salts with nearly degenerate d orbitals Fe's Mössbauer splittings were mostly 1.6 to 3 times too large."}, "notes": ["The gradients are for atoms at rest. Vzz is the tensor's principal value of largest size. A coupling is the size of eQVzz/h, for the isotope's tabulated quadrupole moment Q (Stone, IAEA, INDC(NDS)-0833, 2021).", "Spin–orbit coupling is left out, which can move the gradients at and beside Pu. In our tests it moved some heavy elements' by next to nothing, and Bi's in Bi₂Se₃ by over half.", "The gradients are those of the magnetic state, whose order, uneven filling of the orbitals or slight distortion can give a site a gradient or an asymmetry that the structure's symmetry forbids. Where it makes a site's atoms differ, the largest is given. An NQR line leaves out the hyperfine field of that order, which would split it.", "The remaining notes are on the crystal's structure and ground state.", "A partly filled 5f shell has several states in r²SCAN, and a calculation can end in one that is up to 0.1 eV per atom above the lowest, with another gap and another ranking of the magnetic orders. In our tests, r²SCAN's volumes for metals with moments on plutonium ran from 6% too small to 10% too large.", "The ground state's moments on plutonium are the spins alone, without the orbital moments that spin–orbit coupling brings. The real moments on plutonium, and their order, may be quite different, and in many such metals they vanish.", "DFT can miss strong correlation in the 5f bands of plutonium, so the real states at the Fermi level may be quite different.", "r²SCAN can give a metal moments that are too large, or that the real one lacks, and can choose the wrong order."], "caution": "Some of these results are doubtful; see the notes after them.", "values": {"sites": {"Pu": {"Vzz_1e21_V_per_m2": null}, "Ru": {"Vzz_1e21_V_per_m2": -6.24, "asymmetry": 0.42, "isotope": "101Ru", "quadrupole_coupling_size_MHz": 69.4, "highest_NQR_line_MHz": 20.2}, "Si": {"Vzz_1e21_V_per_m2": 1.61, "asymmetry": 0.09}, "C": {"Vzz_1e21_V_per_m2": -2.66, "asymmetry": 0.23}}}, "structure": {"cell": {"a": 3.863, "b": 11.115, "c": 7.071}, "sites": [["Pu", "4c", 0, 0.4473, 0.25], ["Ru", "8f", 0, 0.1648, 0.0571], ["Si", "4c", 0, 0.727, 0.25], ["C", "4a", 0, 0, 0]], "relaxed_in": "r²SCAN", "starting_structure": "a calculated one from the Alexandria database"}, "ground_state": {"method": "r²SCAN", "program": "dft", "energy_above_hull_meV_per_atom": 0, "magnetic_order": "antiferromagnetic", "kind_of_order_is_decided_in_this_method": false}, "notes_on_the_results": {"notes": ["In 10²¹ V/m², Vzz comes out as +16.4 (asymmetry 0.88) at Pu. That isn't given as a value, since the f shell may be partly filled, and this calculation can't be relied on for which of its orbitals are filled.", "By Löwdin's projections, Ru's d orbitals hold 7.24 electrons, and dxy + dx²−y² − (dxz + dyz)/2 − dz² is −0.13, with z along the axis of Vzz. These counts move charge from anions to cations, so they compare only between sites with like neighbours, and to about 0.03 electron. A positive imbalance makes Vzz more positive, but uneven p orbitals, which aren't counted, often outweigh it.", "At Si and C, a coarser mesh of k-points may change the gradient by up to a quarter, or by 0.04 × 10²¹ V/m² where it is small.", "Where the asymmetry is near 1, Vzz's sign and axis say little.", "The remaining notes are on the crystal's structure and ground state.", "The magnetic order is undecided, since the lowest states are too close to rank with confidence.", "In its magnetic order, a distortion shifts atoms by up to 0.01 Å, which is averaged out in the structure that is given."]}, "run_times": {"this_property": ["r²SCAN single point with electric field gradients, 2 runs (20 atoms, spin-polarised): 16 min (693 k-points) and 19 min (324 k-points) on 32 vCPUs (Intel Xeon).", "r²SCAN single point with electric field gradients, with its SCF unconverged, 2 runs (20 atoms, 324 k-points, spin-polarised): 6.1 to 20 min each on 16 vCPUs.", "r²SCAN single point (20 atoms, 384 k-points, spin-polarised): 5.6 min on 32 vCPUs (Intel Xeon).", "Together these used 28 vCPU-hours."]}}